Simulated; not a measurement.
{"formula": "CdZnSe2", "space_group": "Cm", "property": "point defect", "of": {"defect": "Li on Zn's site", "site": ["Zn", "2a", 0.7485, 0, 0.2447]}, "method": {"name": "DD-RSH-CAM supercell at one k-point, with the atoms held where r²SCAN+rVV10 left them after a search in PBEsol, and corrected for its size", "program": "VASP 6.6.1, with our DFT code for the band gap and the permittivities, and pydefect 0.10.1 for the correction", "known_error": "Four deep acceptors' levels were 0.4 to 1.2 eV deeper than measured."}, "notes": ["This Li has no valence electron left to give once the defect's charge is −1, so at +1 the further holes are on the host's atoms, some of which may have formed a new bond. Only the nearest neighbours are listed, so longer bonds may be left out.", "The remaining notes are on the crystal's structure and ground state.", "The gap in r²SCAN+rVV10 is typically 20 to 30% too narrow, by our tests."], "caution": "Some of these results are doubtful; see the notes after them.", "structure": {"cell": {"a": 13.726, "b": 4.123, "c": 7.23, "beta": 99.62}, "sites": [["Cd", "2a", 0, 0, 0], ["Cd", "2a", 0.2438, 0, 0.7335], ["Zn", "2a", 0.4926, 0, 0.484], ["Zn", "2a", 0.7485, 0, 0.2447], ["Se", "2a", 0.1949, 0, 0.0709], ["Se", "2a", 0.4381, 0, 0.7878], ["Se", "2a", 0.6731, 0, 0.5285], ["Se", "2a", 0.9295, 0, 0.3179]], "relaxed_in": "r²SCAN+rVV10", "starting_structure": "a calculated one from the Alexandria database"}, "values": {"host_band_gap_eV": 2.39, "stable_charges": [1, -1], "further_charges_may_be_stable": true, "transition_levels": [{"charges": "+1/-1", "above_valence_band_eV": 0.25, "below_conduction_band_eV": 2.15}]}, "ground_state": {"method": "r²SCAN+rVV10", "program": "our DFT code", "energy_above_hull_meV_per_atom": 10, "magnetic_order": "none"}, "notes_on_the_results": {"notes": ["Charges from +1 to −1 were calculated, in a supercell of 48 atoms whose images lie 11.0 Å apart. There, at one mean-value k-point, away from Γ, VASP relaxed eight defect structures with PBEsol, and then, with r²SCAN+rVV10, the best at each charge that the defect held. A relaxation stops, often at its first step in the second functional, once it is predicted to gain under 4 meV more in the first or 8 meV in the second, and that gain is counted. One that runs out of steps may have up to 50 meV left. The size correction (after Kumagai and Oba) uses a static permittivity of 9.7 to 9.8 by axis. Of two sites it is on the one that is lowest at a charge of −1, by 0.00 eV in PBEsol. Its other charges were started only there, and on another site its levels may differ.", "VASP then ran DD-RSH-CAM on three of the defect's structures and on the perfect cell, with the atoms held. Those are the states that were stable in r²SCAN or might become so, and the hybrid hasn't tested any other charge. The valence-band top is the perfect cell's highest level, moved by r²SCAN's step from its k-point to the true top, and the gap of 2.4 eV is DD-RSH-CAM's by our DFT code. DD-RSH-CAM's share of exact exchange falls from 100% at short range to 15% at long range, which is the inverse of the crystal's electronic permittivity, and is half way between at 0.4 Å.", "As the Fermi level rises through the gap, the defect's charge goes from +1 to −1. (+1/−1) lies 0.25 eV above the valence-band top and 2.15 eV below the conduction-band bottom. It takes more than one electron at once (negative U), and there the charge 0 lies 0.19 eV higher by a hydrogen-like estimate.", "Counting from the valence-band top, the study from r²SCAN+rVV10's energies, in HSE06's gap of 1.8 eV, has (0/−1) shallow, about 0.057 eV from the valence-band top by a hydrogen-like model.", "At a charge of −1, it has 4 Se at 2.46 to 2.50 Å, where Zn had 4 Se at 2.46 Å. At a charge of +1, it has 4 Se at 2.37 to 2.54 Å, where Zn had 4 Se at 2.46 Å, and lies 0.6 Å off the site, and 2 Se atoms have moved 0.7 to 0.9 Å off their sites.", "In DD-RSH-CAM some of the charge is in a band at a charge of 0, so that state is left out.", "These further numbers aren't settled. A state at a charge of 0 isn't counted, since some of the charge is in a band. If it is counted, then by DD-RSH-CAM's own states, at +1, 0 and −1, (+1/0) lies 0.12 eV above the valence-band top, and (0/−1) lies 0.38 eV above the valence-band top. The energy of so spread a hole depends on the cell. At its one k-point, the perfect crystal's highest filled level lies 0.13 eV below the valence-band top, and the hole gains up to 0.26 eV by exchange with itself.", "A charge of 0 came out stable in r²SCAN, and here its energy is only an estimate, so the level that skips it may be false.", "The remaining notes are on the crystal's structure and ground state.", "Another structure of this formula, one built by analogy in space group I-42d, lies 5 meV per atom below the crystal."]}, "run_times": {"this_property": ["Our DFT code, r²SCAN DFPT permittivity and Born charges with their ground state (8 atoms, 128 k-points, 363-point k-mesh for the density and further k-points of its own for the field's response): 1.7 min on 16 vCPUs (AMD EPYC).", "Our DFT code, RPA@r²SCAN dielectric matrix at one q-point with its ground state (8 atoms, 4 k-points, 842 empty bands, 150 eV screening cutoff): 24 s on 16 vCPUs (AMD EPYC).", "Our DFT code, DD-RSH-CAM single point (8 atoms, 80 k-points): 2.6 min on 16 vCPUs (AMD EPYC).", "Our DFT code, r²SCAN single point, 2 runs (8 atoms): 9 s (48 k-points) and 24 s (200 k-points) on 4 vCPUs (AMD EPYC).", "Our DFT code, r²SCAN single point with band energies, 3 runs (8 atoms): from 8 s (48 k-points, bands at 5 k-points) to 26 s (48 k-points, bands at 108 k-points) on 4 vCPUs (AMD EPYC), summing to 51 s.", "Our DFT code, HSE06 single point (8 atoms, 80 k-points): 1.8 min on 16 vCPUs (AMD EPYC).", "Our DFT code, r²SCAN DFPT Γ-point phonons, permittivity and Born charges with their ground state (8 atoms, 128 k-points, 363-point k-mesh for the density and further k-points of its own for the field's response): 2.2 min on 16 vCPUs (AMD EPYC).", "pydefect, finite-size charge corrections, 9 runs: 2 to 3 s each on 4 vCPUs, summing to 20 s.", "Its runs, timed or not, include those on the perfect crystal, and the semilocal search for the defect's structures."]}}